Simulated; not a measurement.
{"formula": "Na14Mn2O9", "space_group": "P-3", "property": "refractive index and optical absorption", "method": {"name": "r²SCAN+U by independent particles, moved to HSE06's gap, without excitons, local fields, phonons or spin–orbit coupling", "program": "dft", "known_error": "We have no test on magnets, and in our tests on 54 other crystals with direct gaps over 1.2 eV, it missed the refractive index measured below the gap by 3% on average."}, "notes": ["In a magnet one shift for all transitions is crude, and those within an ion's own shell, which colour many such crystals, are missing.", "The onsets share the error of HSE06's gap. In our tests on eight chalcogenides of divalent manganese, HSE06 missed the measured gap by 0.3 eV on average, and was about 1 eV too narrow in the one oxide.", "The remaining notes are on the crystal's structure and ground state.", "In our tests on oxides of divalent Mn or Ni, the gap in r²SCAN with a U was mostly too narrow, by up to 1.8 eV.", "r²SCAN+U can choose the wrong magnetic order, or give one to a crystal that really has none."], "values": {"refractive_index_at_long_wavelengths": 1.7, "electronic_permittivity": 2.89, "refractive_index_at_589_nm": 1.84, "refractive_index_at_589_nm_by_polarisation": {"across c": 1.84, "along c": 1.85}, "birefringence_at_long_wavelengths": 0.003, "birefringence_at_589_nm": 0.004, "abbe_number": null, "onset_of_direct_absorption_at_1_per_μm_eV": 2.0, "onset_above_band_gap_eV": 0.04, "onset_of_direct_absorption_at_10_per_μm_eV": 4.27, "direct_absorption_at_589_nm_per_μm": 2.2, "efficiency_of_an_ideal_solar_cell_0.5_μm_thick_by_direct_absorption_percent": 21.5}, "structure": {"cell": {"a": 6.625, "c": 9.287}, "sites": [["Na", "2c", 0, 0, 0.2522], ["Na", "6g", 0.0398, 0.36, 0.0912], ["Na", "6g", 0.0663, 0.6901, 0.4088], ["Mn", "2d", "1/3", "2/3", 0.7379], ["O", "1a", 0, 0, 0], ["O", "2d", "1/3", "2/3", 0.9615], ["O", "6g", 0.0525, 0.6953, 0.6625]], "relaxed_in": "r²SCAN+U (U = 1.7 eV on Mn)", "starting_structure": "a measured one from the Crystallography Open Database"}, "ground_state": {"method": "r²SCAN+U", "program": "dft", "energy_above_hull_meV_per_atom": 0, "magnetic_order": "ferromagnetic"}, "notes_on_the_results": {"notes": ["Every transition is moved up by 0.81 eV, which makes the least direct gap 1.97 eV, as in HSE06. That is also its band gap.", "The transition across r²SCAN+U's least direct gap, at Γ, is allowed: its Kane energy 2|p|²/m is 1.59 eV, as a mean over polarisations. That is summed over the 3 transitions within about 0.03 eV of the lowest.", "The polarisations' onsets lie close together: their spread, from where one reaches 1 per μm to where all do, is 0.01 eV.", "Up to 9 eV, the mean ε₂, smoothed, has a peak of 3.1 at 7.6 eV.", "Light of 589 nm lies above the direct gap, so the index there is the real part of a complex one, which we haven't tested and which can change fast with the wavelength. The mean index doesn't rise from 656 nm to 486, where it is 1.81 and 1.77, so it has no Abbe number.", "Sunlight (AM1.5G) offers 15.4 mA/cm² above the band gap of 1.97 eV, of which a film 500 nm thick on a mirror, with no reflection at its front, absorbs 14.0. With only the radiative loss of a perfect absorber with that gap, a film's efficiency would be 21.5%."]}, "run_times": {"this_property": ["HSE06 single point with band energies (25 atoms, 24 k-points, bands at 1 k-point, spin-polarised): 69 s on 16 vCPUs (AMD EPYC).", "r²SCAN+U single point with independent-particle optics, 2 runs (25 atoms, 144 k-points, spin-polarised): 43 s (1 k-point for the optics, 43 empty bands) and 18 min (86 empty bands) on 16 vCPUs (AMD EPYC).", "Together these used 5.2 vCPU-hours."]}}